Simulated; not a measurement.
{"formula": "CaAl2O4", "space_group": "P2_1/c", "property": "Seebeck coefficient against doping and temperature", "of": {"carriers": "holes"}, "method": {"name": "Boltzmann equation at a constant relaxation time, on r²SCAN's bands with spin–orbit coupling", "program": "The DFT code and BoltzTraP2 26.3.1", "known_error": "In our only tests with gaps over 1 eV in r²SCAN, on three oxides and TiCoSb, whose gaps reach 2.2 eV, it fell short of all 14 measured coefficients, typically by a third. Our checks add no k-points between the lines that a note describes, so a value can occasionally be off by several times what they show, above all where many bands cross near an edge, as in a supercell."}, "notes": ["Each mass is that of one parabolic band with as many holes and the same conductivity or Seebeck coefficient.", "The values without an axis are for grains of all orientations side by side. In so low a symmetry the axes are the conductivity's principal ones, which are found anew at each doping and temperature.", "While one sign of carrier conducts, the coefficient depends on how the relaxation time changes with energy, and not on its length. The second set of values has scattering in proportion to the density of states, which in doped crystals missed measurements by more, nearly always falling short, and sometimes had the wrong sign.", "Doping only moves the Fermi level in the static crystal's bands, which is crude at 10²¹ per cm³. Phonon drag and polarons are left out, and whether the crystal can be so doped or so heated isn't calculated.", "The remaining notes are on the crystal's structure and ground state.", "The measured crystal that matches it was made under high pressure, and may be only metastable at normal pressure.", "A real form can lie above another if it is made at high pressure or temperature. DFT can also misrank two forms, as r²SCAN puts rutile above anatase, and hcp Co above bcc.", "The gap in r²SCAN is typically 20 to 30% too narrow, by our tests."], "caution": "Some of these results are doubtful; see the notes after them.", "structure": {"cell": {"a": 7.937, "b": 8.604, "c": 10.274, "beta": 94.99}, "sites": [["Ca", "4e", 0.0008, 0.2141, 0.128], ["Ca", "4e", 0.4653, 0.2413, 0.1461], ["Al", "4e", 0.1787, 0.5559, 0.1388], ["Al", "4e", 0.2255, 0.0591, 0.3682], ["Al", "4e", 0.2934, 0.6081, 0.6162], ["Al", "4e", 0.304, 0.0976, 0.8901], ["O", "4e", 0.0212, 0.5156, 0.8301], ["O", "4e", 0.151, 0.7424, 0.0726], ["O", "4e", 0.2147, 0.0654, 0.0393], ["O", "4e", 0.23, 0.2442, 0.2921], ["O", "4e", 0.2712, 0.0777, 0.5376], ["O", "4e", 0.2844, 0.5752, 0.2974], ["O", "4e", 0.3495, 0.5665, 0.7824], ["O", "4e", 0.4886, 0.6578, 0.5612]], "relaxed_in": "r²SCAN", "starting_structure": "a measured one from the Crystallography Open Database"}, "values": {"net_doping_per_cm3": [1e+18, 1e+19, 1e+20, 1e+21], "seebeck_coefficient_microvolt_per_K": {"300 K": [774, 576, 377, 172], "600 K": [840, 641, 443, 247], "900 K": [884, 686, 488, 291]}, "seebeck_coefficient_with_scattering_by_density_of_states_microvolt_per_K": {"300 K": [871, 673, 474, 273], "600 K": [859, 660, 461, 256], "900 K": [862, 663, 464, 262]}, "seebeck_coefficient_by_axis_microvolt_per_K": {"best conducting": {"300 K": [773, 575, 376, 170], "600 K": [824, 625, 427, 229], "900 K": [864, 666, 467, 270]}, "second": {"300 K": [772, 574, 375, 171], "600 K": [849, 650, 452, 258], "900 K": [896, 697, 499, 303]}, "third": {"300 K": [798, 599, 401, 203], "600 K": [919, 721, 523, 329], "900 K": [946, 748, 549, 349]}}, "conductivity_over_relaxation_time_1e18_per_ohm_m_s": {"300 K": [0.00068, 0.0068, 0.067, 0.6], "600 K": [0.00049, 0.0049, 0.049, 0.46], "900 K": [0.00044, 0.0044, 0.044, 0.43]}, "conductivity_over_relaxation_time_by_axis_1e18_per_ohm_m_s": {"best conducting": {"300 K": [0.0013, 0.013, 0.13, 1.2], "600 K": [0.00089, 0.0089, 0.088, 0.83], "900 K": [0.00073, 0.0073, 0.073, 0.7]}, "second": {"300 K": [0.00061, 0.0061, 0.06, 0.53], "600 K": [0.00045, 0.0045, 0.045, 0.43], "900 K": [0.00043, 0.0043, 0.043, 0.42]}, "third": {"300 K": [0.00011, 0.0011, 0.011, 0.1], "600 K": [0.00013, 0.0013, 0.013, 0.13], "900 K": [0.00016, 0.0016, 0.016, 0.17]}}, "fermi_level_below_the_valence_band_top_eV": {"300 K": [-0.2, -0.14, -0.08, -0.02], "600 K": [-0.43, -0.31, -0.19, -0.07], "900 K": [-0.67, -0.49, -0.31, -0.13]}, "conductivity_mass_in_electron_masses": {"300 K": [42, 42, 42, 47], "600 K": [58, 58, 58, 61], "900 K": [64, 64, 64, 65]}, "seebeck_mass_in_electron_masses": {"300 K": [8.8, 8.8, 8.7, 7.5], "600 K": [7.3, 7.3, 7.3, 7.2], "900 K": [6.9, 6.9, 6.9, 6.8]}, "highest_power_factor_over_relaxation_time_1e10_W_per_m_K2_s": {"300 K": 1.8, "600 K": 2.8, "900 K": 3.7}, "doping_at_that_power_factor_per_cm3": {"300 K": 7e+20, "600 K": 1e+21, "900 K": 1e+21}, "seebeck_coefficient_at_that_power_factor_microvolt_per_K": {"300 K": 204, "600 K": 247, "900 K": 291}, "gap_of_these_bands_eV": 5.25}, "ground_state": {"method": "r²SCAN", "program": "dft", "energy_above_hull_meV_per_atom": 10, "magnetic_order": "none"}, "notes_on_the_results": {"notes": ["The holes are so heavy that they may hop rather than move in bands, which the calculation assumes.", "The bands have a gap of 5.25 eV, against a gap of 5.25 eV without spin–orbit coupling.", "Within 0.3 eV of their top, the valence bands have maxima at the zone-boundary point k = (0.5, 0.5, −0.5) (one valley, shared by 2 bands), at a point near k = (0.27, 0, 0.14) (2 valleys, 0.17 eV lower), at the zone-boundary point k = (0, 0, 0.5) (one valley, 0.19 eV lower), at the zone-boundary point k = (0.5, 0.5, 0) (one valley, 0.25 eV lower) and further off at other points. Here k is in the reciprocal axes of the conventional cell. Valleys with a barrier of under 15 meV between them count as one. Where two bands cross, the interpolation can make the crossing look like a valley.", "The sums count the calculated bands' states within 1.2 eV of the band edges, with BoltzTraP2's limit on the Fermi function's argument (fd._FD_XMAX) set to 60. For the second set, our script finds the mean squared velocity at each energy in bins of 0.005 meV, on up to eight randomly shifted k-meshes.", "BoltzTraP2 interpolated the bands from 561 k-points that symmetry leaves distinct, and misses further points near the edges by about 1 meV. The crystal's lattice planes lie up to 10.2 Å apart, so each k-point near a band edge was put on a line of 16 across the zone, at right angles to those planes. As a check, the sums were repeated with lines of half as many, and with a Fourier series that is smoother from one line to the next, each time with other random shifts. That changes the given tables of Seebeck coefficients and conductivities by 5% or less, with a coefficient's size taken as at least 86 μV/K and at most 500.", "The highest power factor is sought among the dopings of 10¹⁷ to 10²¹ per cm³ that give the coefficient the carriers' own sign, and leave the Fermi level within 0.5 eV of the gap. At 600 and 900 K it is still rising at one of those limits.", "The remaining notes are on the crystal's structure and ground state.", "The crystal lies 10 meV per atom above another structure of this formula, one from the Materials Project in space group P2_1/m."]}, "run_times": {"this_property": ["r²SCAN+SOC single point with band energies, 3 runs (56 atoms, 18 k-points): from 68 s (bands at 22 k-points) to 2.9 min (bands at 83 k-points) on 16 vCPUs (AMD EPYC), summing to 5.6 min.", "r²SCAN+SOC single point with band energies, 4 runs (56 atoms, 18 k-points, bands at 114 k-points): 4.9 to 11 min each on 16 vCPUs (Intel Xeon), summing to 32 min.", "BoltzTraP2, band interpolation and Boltzmann transport, 3 runs (56 atoms, 37 bands): from 39 s (282 irreducible k-points) to 66 s (561 irreducible k-points) on 4 vCPUs (AMD EPYC), summing to 2.4 min.", "BoltzTraP2, band interpolation and search for valleys (56 atoms, 37 bands, 111 irreducible k-points): 3 s on 4 vCPUs (AMD EPYC).", "Together these used 10 vCPU-hours."]}}